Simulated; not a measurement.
{"formula": "Cs2SnGeBr6", "space_group": "Fm-3m", "property": "band gap", "method": {"name": "HSE06, without phonons or spin–orbit coupling, but for the values that name the coupling", "program": "dft", "known_error": "In our tests on 31 oxides and halides of Zn, Cd, Ga, In, Ge, Sn or Sb, HSE06's gap was nearly always narrower than the measured one, by 0.55 eV on average."}, "notes": ["The change that spin–orbit coupling makes to the gap is from HSE06 made self-consistent with it.", "If this is a halide perovskite, its gap with the coupling is far too narrow: in our tests by 0.5 eV with germanium, and in static cubic cells by 1.1 to 2.1 with tin and 1.5 with lead."], "structure": {"cell": {"a": 11.257}, "sites": [["Cs", "8c", 0.25, 0.25, 0.25], ["Sn", "4a", 0, 0, 0], ["Ge", "4b", 0.5, 0.5, 0.5], ["Br", "24e", 0.256, 0, 0]], "relaxed_in": "r²SCAN+rVV10", "starting_structure": "a calculated one from the Alexandria database"}, "values": {"band_gap_eV": 0.78, "gap_type": "direct", "valence_top_at": "Γ", "conduction_bottom_at": "Γ", "least_direct_gap_eV": 0.78, "band_gap_with_spin_orbit_eV": 0.5, "least_direct_gap_with_spin_orbit_eV": 0.5}, "measured": ["Measured on Cs2SnGeBr6 (alloy, Pm-3m): band gap 1.9 eV (diffuse reflectance)."], "ground_state": {"method": "r²SCAN+rVV10", "program": "dft", "energy_above_hull_meV_per_atom": 20, "band_gap_eV": 0.49, "band_gap_with_spin_orbit_eV": 0.23, "magnetic_order": "none"}, "run_times": {"this_property": ["HSE06 single point, 2 runs (10 atoms): 4 s (16 k-points) and 23 s (4×4×4 k-mesh) on 16 vCPUs.", "HSE06+SOC single point (10 atoms, 16 k-points): 46 s on 16 vCPUs (Intel Xeon).", "Together these used 19 vCPU-minutes."]}}